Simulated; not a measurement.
{"formula": "Ag2CdSiTe4", "space_group": "I-42m", "property": "point defect", "of": {"defect": "Cd on Ag's site"}, "method": {"name": "r²SCAN+rVV10 supercell at one k-point, searched from several starting structures in PBEsol, corrected for its size, and set against HSE06's band edges", "program": "VASP 6.6.1, with our DFT code for the band edges and the permittivity, and pydefect 0.10.1 for the correction", "known_error": "This sort of defect wasn't checked systematically, but donors' levels deeper than 0.1 eV were 0.4 eV from measured ones on average, and anion vacancies' 0.6 eV; formation energies were 0.5 eV off for Schottky and Frenkel pairs, nearly all in halides, and a like calculation of neutral oxygen vacancies was 0.8 eV off."}, "notes": ["Charges from +1 to −1 were calculated, in a supercell of 48 atoms whose images lie 11.7 Å apart. There, at one mean-value k-point, away from Γ, VASP relaxed eight defect structures with PBEsol, and then, with r²SCAN+rVV10, the best at each charge that the defect held. A relaxation stops, often at its first step in the second functional, once it is predicted to gain under 4 meV more in the first or 8 meV in the second, and that gain is counted. One that runs out of steps may have up to 50 meV left. The size correction (after Kumagai and Oba) uses a static permittivity of 11.0 to 12.1 by axis.", "Only the nearest neighbours are listed, so longer bonds may be left out.", "The remaining notes are on the crystal's structure and ground state.", "r²SCAN+rVV10 puts Cu's and Ag's filled d levels too high, so such a compound's gap is typically 0.6 to 1.1 eV too narrow, and can close.", "With spin–orbit coupling a gap in r²SCAN+rVV10 is usually too narrow, so it needn't be nearer the real one than the gap without."], "caution": "Some of these results are doubtful; see the notes after them.", "values": {"host_band_gap_eV": 1.11, "stable_charges": [1, 0], "transition_levels": [{"charges": "+1/0", "above_valence_band_eV": 1.1, "below_conduction_band_eV": 0.01, "kind": "shallow donor"}], "formation_energy_with_fermi_level_at_valence_band_top_eV": {"+1": -0.08, "0": 1.02}, "formation_energy_with_fermi_level_in_mid_gap_eV": 0.48, "growth_for_these_energies": {"favours_the_defect": "most", "chemical_potentials_from_elements_at_0_K_eV": {"Cd": -1.02, "Ag": -0.12}, "in_equilibrium_with": ["the phases into which the crystal would decompose, in its place", "solid CdTe from the Materials Project", "solid Ag₈SiTe₆ from Alexandria", "solid Si₂Te₃ from our own calculations"]}, "opposite_growth": {"chemical_potentials_from_elements_at_0_K_eV": {"Cd": -1.03, "Ag": -0.13}, "in_equilibrium_with": ["the phases into which the crystal would decompose, in its place", "elemental Te", "solid SiTe₂ (structure by analogy)", "solid Ag₈SiTe₆ from Alexandria"], "adds_to_formation_energy_eV": 0.01}}, "structure": {"cell": {"a": 6.269, "c": 12.613}, "sites": [["Ag", "4d", 0, 0.5, 0.25], ["Cd", "2a", 0, 0, 0], ["Si", "2b", 0, 0, 0.5], ["Te", "8i", 0.2276, 0.2276, 0.3785]], "relaxed_in": "r²SCAN+rVV10", "starting_structure": "a calculated one, made by putting other elements into a structure from the Materials Project or the Crystallography Open Database and relaxing it with the learned potential PET-OMat"}, "ground_state": {"method": "r²SCAN+rVV10", "program": "our DFT code", "energy_above_hull_meV_per_atom": 13, "magnetic_order": "none"}, "notes_on_the_results": {"notes": ["Aligned by the mean electrostatic potential, HSE06's valence-band top lies 0.29 eV below r²SCAN+rVV10's, and its conduction-band bottom 0.19 eV above r²SCAN+rVV10's, whose gap is 0.64 eV with the supercell's settings. These values leave out spin–orbit coupling, which narrows the ground state's gap by 0.19 eV. Unless it is said below, a deep level stays put while those edges move, so its depth changes by that edge's shift.", "The level (+1/0) is shallow: no deeper state of its electron was found by a search that began in PBEsol, and a hydrogen-like model with a calculated band mass of 0.12 free-electron masses binds it by roughly 0.012 eV.", "At a charge of +1, it has 4 Te at 2.83 Å, where Ag had 4 Te at 2.75 Å.", "These energies put the crystal 13 meV per atom above its competing phases of other formulas, which is within the functional's error, so it is taken as level with them, which narrows the chemical potentials' range or fixes them.", "At a charge of −1 the extra electrons spread widely from each of the search's usual starting structures that settled in PBEsol, whose conduction band lies too low. So four distorted starting structures were relaxed again at a k-point where that band lies 0.32 eV higher. None gave a settled structure with those electrons localised in the gap. A DX centre isn't ruled out.", "With the Fermi level less than 0.08 eV above the valence-band top its energy is below zero, so it would form until it had pushed the Fermi level back."]}, "run_times": {"this_property": ["Our DFT code, r²SCAN single point, 2 runs (8 atoms): 8 s (36 k-points) and 8 s (147 k-points) on 4 vCPUs (AMD EPYC).", "Our DFT code, r²SCAN single point with band energies, 5 runs (8 atoms): from 7 s (5×5×5 k-mesh, bands at 11 k-points) to 16 s (5×5×5 k-mesh, bands at 61 k-points) on 4 vCPUs, summing to 55 s.", "Our DFT code, HSE06 single point with band energies (8 atoms, 75 k-points, bands at 2 k-points): 79 s on 16 vCPUs (AMD EPYC).", "Our DFT code, HSE06 single point (8 atoms, 75 k-points): 25 s on 16 vCPUs (Intel Xeon 6975P-C).", "Our DFT code, r²SCAN DFPT Γ-point phonons, permittivity and Born charges with their ground state (8 atoms, 147 k-points, further k-points of its own for the field's response): 4.5 min on 4 vCPUs (Intel Xeon 6975P-C).", "pydefect, finite-size charge corrections, 9 runs: 2 to 3 s each on 4 vCPUs, summing to 22 s.", "Its runs, timed or not, include those on the perfect crystal, and any on an element, but not those behind its hull of competing phases."]}}